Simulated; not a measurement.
{"material": "amorphous Zr₂Al₂O₇", "defect": "Sc in place of Al", "method": "These results are calculated by density functional theory, in the hybrid HSE06 unless a key names another functional. The film is modelled by 6 periodic cells, with no surface, which were chosen from 8 for a low energy and a wide gap. First the learned potential PET-MAD-S 1.6 quenched them from the melt at about 60 K/ps, with springs to keep hot anions from pairing. r²SCAN then aged each by keeping whichever of over 100 local disturbances lowered it, and r²SCAN+rVV10 relaxed it to zero stress. Plain r²SCAN then relaxed its atoms once more. Each site is a random Al atom of a cell. The film only relaxes about the defect, and isn't melted or annealed with it, so an impurity that was there during growth may be bonded otherwise. Our plane-wave PAW DFT code relaxed each charge at fixed volume and spin, first in r²SCAN (500 eV) from distorted starts and from the neighbouring charges' structures, and then in HSE06 (450 eV) from the best of those, at Γ. Spin–orbit coupling and zero-point motion are left out. Charged cells have Kumagai and Oba's correction, and vertical levels that of Gake et al., both in our own code, with the film's dielectric constants from perturbation theory in r²SCAN, at Γ in one to three of its cells.", "known_error": "In our tests, mostly on vacancies, H and main-group guests in oxides and nitrides, a site's thermodynamic level in HSE06 moved by 0.05 eV in VASP at the same structures (root mean square), by 0.2 in a cell four times as large, and by 0.2 with 60% more starts, which moved a mean of six sites by 0.1. Most hardly moved, and a few by 1 eV or more. Those starts moved HSE06's vertical levels by 0.4 eV, and formation energies in both HSE06 and r²SCAN by 0.2, apart from two sites in Si₃N₄. Where we compared them, HSE06's gaps of such cells lay from about 1.5 eV under measured ones (SiO₂ and AlN) to about 1 over (Nb₂O₅), so whether a level near an edge is in a real film's gap isn't settled.", "check_against_measurements": "In HSE06, eleven vertical levels in amorphous oxides were 0.9 eV from measured absorption, photoemission and detrapping energies (root mean square), which misses our bar of 0.6, though an absorption also has the attraction that these leave out. The error in a change was 1.2 eV, against 2.1 for predicting none. HSE06's thermodynamic levels in two silicate glasses failed against redox potentials in melts: under 80% of pairs were in order, and changes were worse than predicting none. A melt compensates each charge and these cells don't, and the errors follow the defect's charge, by about 1 eV for each unit.", "definitions": "A level is the Fermi level at which two relaxed charges are equal in energy, whatever barrier lies between them. A vertical level keeps the atoms of its first charge, and has no attraction between electron and hole. Each method's edges are its own highest filled and lowest empty levels of the same cell with nothing added. They can be tail states, and they and the film's own traps can lie on the miscoordinated atoms that a fast quench leaves. U is the level at which a charge gains an electron less that at which it loses one. It is given only at sites where every carrier is on or beside the defect, and the spin on the Sc changes in both steps with no bond between anions made or broken, so its mean needn't be the difference of the mean levels. A carrier counts as spread if under about half of it lies in a sphere of 15 atoms' volume. So small a cell can't hold a shallow, hydrogen-like state. A state with no unpaired electron is spin-restricted. Each method has its own state of each charge, which is the lowest that it found, except that one with a spread carrier has to be 0.7 eV lower to count, and one with a carrier trapped elsewhere 0.5 eV. Charges that weren't tried can be lower, as the film itself can trap further carriers. A bond is any contact within 0.45 Å of the covalent radii's sum that no third atom bridges at over 80°. Formation energies have the Fermi level at the method's own valence edge, and exchange atoms with hcp Sc and fcc Al. They leave out what the glass itself gained, where undoing the defect shows a gain. If the Sc held all the change, its formal valence would be the charge plus 3. An atom's spin or share is that in its Voronoi cell.", "charges_tried": ["+1", "0", "−1"], "site": "2 of 6", "place_angstrom": [2.34, 6.41, 5.36], "bonds_of_the_Al_that_was_there_in_r2scan": "O at 1.78, O at 1.83, O at 1.84, O at 1.85, O at 1.87 Å", "the_host_cells_atoms_by_number_of_bonds_in_r2scan": {"Al": {"4": 7, "5": 10, "6": 3}, "O": {"2": 1, "3": 44, "4": 24, "5": 1}, "Zr": {"5": 1, "6": 4, "7": 10, "8": 5}}, "structure_before_relaxing_made_from_the_r2scan_host": {"lattice_angstrom": [[10.906, -0.056, -0.169], [-0.057, 10.584, 0.031], [-0.17, 0.031, 10.558]], "positions_angstrom": {"Al1": [3.55, 3.93, 9.39], "Al2": [6.1, 5.06, 1.66], "Al3": [6.37, 8.73, 8.16], "Al4": [7.37, 2.56, -0.12], "Al5": [3.26, 8.27, 7.89], "Al6": [9.19, 10.02, 7.3], "Al7": [7.34, 7.09, 10.39], "Al8": [6.21, 3.18, 7.43], "Al9": [3.85, 9.82, 2.45], "Al10": [1.69, 1.82, 9.35], "Al11": [5.55, 7.2, 3.31], "Al12": [10.15, 10.46, 10.35], "Al13": [8.52, 5.2, 7.94], "Al14": [10.39, 1.71, 5.35], "Al15": [9.75, 10.48, 2.83], "Al16": [2.32, 9.44, 0.17], "Al17": [3.51, 9.02, 5.2], "Al18": [0.51, 7.87, 9.12], "Al19": [1.7, 11.08, 6.83], "O20": [8.63, 7.05, 11.61], "O21": [9.28, 9.27, 5.56], "O22": [7.06, 4.76, 7.01], "O23": [3.32, 0.02, 4.25], "O24": [10.43, 8.75, 7.73], "O25": [4.67, 5.93, 2.3], "O26": [8.99, 6.41, 6.73], "O27": [6.18, 1.02, -0.25], "O28": [7.41, 1.8, 1.68], "O29": [6.36, 7.21, 7.3], "O30": [5.49, 0.22, 2.3], "O31": [6.04, 6.27, 0.26], "O32": [1.94, 3.55, 8.69], "O33": [9.99, 4.17, 8.03], "O34": [9.24, 3.93, 2.27], "O35": [2.39, 9.46, 6.8], "O36": [4.09, 9.04, 0.71], "O37": [6.7, 1.2, 4.71], "O38": [6.93, 7.88, 4.49], "O39": [4.21, 8.38, 3.57], "O40": [0.64, 4.02, 0.69], "O41": [9.15, 10.62, 1.08], "O42": [0.5, 9.16, -0.08], "O43": [4.7, 9.33, 8.39], "O44": [0.96, 0.86, 5.25], "O45": [6.14, 3.69, 0.49], "O46": [4.06, 6.75, 8.67], "O47": [0.84, 3.34, 3.15], "O48": [7.54, 2.78, 8.6], "O49": [1.65, 8.02, 4.74], "O50": [10.92, 3.38, 5.59], "O51": [9.26, 1.2, 6.61], "O52": [9.32, 6.59, 4.29], "O53": [0.67, 1.4, 7.9], "O54": [0.88, 6.72, 7.64], "O55": [3.35, 5.02, 0.09], "O56": [2.49, 0.24, 9.57], "O57": [-0.05, 6.53, 10.08], "O58": [3.41, 3.38, 2.35], "O59": [6.54, 8.3, 1.95], "O60": [11.32, 0.77, 2.28], "O61": [11.07, 1.51, 10.19], "O62": [7.11, 5.95, 2.95], "O63": [2.27, 8.2, 9.41], "O64": [4.89, 4.11, 8.3], "O65": [5.38, 5.88, 4.95], "O66": [2.07, 9.42, 2.02], "O67": [2.35, 6.92, 1.37], "O68": [2.64, 5.55, 3.83], "O69": [3.66, 2.33, 10.12], "O70": [8.97, 2.99, 10.47], "O71": [9.2, 0.17, 8.93], "O72": [9.46, 1.5, 3.8], "O73": [3.62, 7.45, 6.23], "O74": [7.02, 8.71, 9.83], "O75": [3.27, 2.56, 4.76], "O76": [5.43, 3.31, 5.74], "O77": [3.28, 1.29, 7.22], "O78": [8.42, 4.11, 4.71], "O79": [0.2, 5.95, 2.46], "O80": [8.19, 5.76, 9.53], "O81": [10.3, 8.76, 2.85], "O82": [5.84, 3.52, 2.98], "O83": [8.05, 9.89, 3.18], "O84": [5.15, 9.82, 5.7], "O85": [5.7, 1.45, 7.48], "O86": [7.44, 9.72, 7.21], "O87": [2.92, 5.02, 6.4], "O88": [0.59, 5.84, 5.43], "O89": [3.26, 0.96, 1.84], "Zr90": [4.24, 4.26, 4.19], "Zr91": [4.08, 6.97, 0.2], "Zr92": [8.42, 7.77, 2.87], "Zr93": [4.92, 5.83, 7.11], "Zr94": [7.63, 2.58, 3.56], "Zr95": [2.12, 1.52, 3.42], "Zr96": [1.18, 7.86, 2.78], "Zr97": [10.49, 2.47, 1.46], "Zr98": [7.51, 5.91, 5.24], "Zr99": [4.69, 1.32, 5.65], "Zr100": [6.97, 10.15, 1.22], "Zr101": [7.13, 9.82, 5.18], "Zr102": [10.48, 7.59, 5.98], "Zr103": [9.57, 2.16, 8.51], "Zr104": [4.47, 0.68, 8.89], "Zr105": [0.96, 4.65, 7.22], "Zr106": [4.93, 2.12, 1.46], "Zr107": [10.36, 4.63, 3.93], "Zr108": [2.13, 4.92, 1.82], "Zr109": [9.77, 5.38, 10.95], "Sc110": [2.34, 6.41, 5.36]}}, "gap_in_hse06_ev": 5.45, "gap_in_r2scan_ev": 4.21, "levels": [{"charges": "+1/0", "above_valence_edge_in_hse06_ev": 0.69, "below_conduction_edge_in_hse06_ev": 4.75, "above_valence_edge_in_r2scan_ev": 0.05, "notes_on_hse06": ["Here the spin changes on the atoms beside the Sc, and hardly on the Sc itself."]}, {"charges": "0/−1", "above_valence_edge_in_hse06_ev": 4.72, "below_conduction_edge_in_hse06_ev": 0.73, "above_valence_edge_in_r2scan_ev": 3.92, "notes_on_hse06": ["Here a carrier lies mainly on the film's atoms beyond the defect's first neighbours at charge −1, in a trap that the film has anyway or that the defect made."]}], "vertical_levels": [{"from_charge": "+1", "to_charge": "0", "above_valence_edge_in_hse06_ev": 2.28, "below_conduction_edge_in_hse06_ev": 3.17}], "states_in_hse06": [{"charge": "+1", "unpaired_electrons": 1, "carriers": "on or beside the defect", "lowest_of_the_charges_tried_at_fermi_levels": "below 0.69 eV", "formation_energy_in_r2scan_ev": -0.77, "correction_included_in_hse06_ev": 0.26, "bonds_of_the_added_Sc": "O at 1.98, O at 1.99, O at 2.05, O at 2.08, O at 2.10, O at 2.26 Å", "atoms_with_most_spin": [{"atom": "O54", "spin": 0.65, "from_the_added_atom_angstrom": 2.3, "bonds": "Al at 2.05, Al at 2.05, Sc at 2.26, Zr at 2.29 Å"}, {"atom": "O35", "spin": 0.3, "from_the_added_atom_angstrom": 3.2, "bonds": "Al at 1.79, Al at 1.87, Al at 2.07 Å"}], "other_minima": [{"uncorrected_energy_over_this_in_hse06_ev": -0.41, "unpaired_electrons": 1, "carriers": "some trapped elsewhere in the film"}, {"uncorrected_energy_over_this_in_hse06_ev": 0.26, "unpaired_electrons": 1}], "unpaired_electrons_tried_in_either_method": [1], "starts": {"HSE06": 3, "r²SCAN": 10}, "largest_force_ev_per_angstrom": 0.024, "relaxed_positions_of_atoms_that_moved_over_0.15_angstrom": {"Al3": [6.37, 8.89, 8.38], "Al7": [7.23, 7.01, 10.07], "Al14": [10.33, 1.5, 5.25], "Al16": [2.35, 9.58, 0.28], "Al17": [3.79, 9.1, 5.29], "Al18": [0.57, 8.12, 9.12], "O20": [8.53, 7.0, 11.45], "O25": [4.68, 5.89, 2.46], "O29": [6.44, 7.14, 8.19], "O32": [2.02, 3.51, 8.82], "O33": [10.03, 4.08, 7.84], "O34": [9.26, 3.77, 2.39], "O44": [0.95, 0.7, 5.17], "O46": [3.89, 6.7, 8.73], "O47": [0.91, 3.35, 3.02], "O49": [1.14, 7.92, 4.72], "O50": [11.01, 3.13, 5.31], "O53": [0.77, 1.65, 7.7], "O54": [1.41, 7.47, 7.37], "O57": [-0.02, 6.6, 9.75], "O59": [6.45, 8.24, 2.08], "O63": [2.32, 8.31, 9.56], "O68": [2.51, 5.42, 3.88], "O69": [3.85, 2.36, 10.16], "O72": [9.39, 1.33, 3.78], "O73": [3.9, 7.58, 6.36], "O74": [7.02, 8.84, 10.03], "O80": [8.27, 5.64, 9.46], "O81": [10.21, 8.74, 2.61], "O84": [5.29, 9.9, 5.76], "O87": [2.92, 4.85, 6.56], "O88": [0.42, 5.63, 5.9], "Zr92": [8.37, 7.68, 2.74], "Zr93": [5.06, 5.94, 7.29], "Zr98": [7.56, 5.8, 5.13], "Zr105": [1.09, 4.01, 7.03], "Zr109": [9.86, 5.53, 10.78], "Sc110": [2.31, 6.45, 5.56]}}, {"charge": "0", "unpaired_electrons": 0, "lowest_of_the_charges_tried_at_fermi_levels": "above 0.69 eV and below 4.72 eV", "formation_energy_in_r2scan_ev": -0.72, "bonds_of_the_added_Sc": "O at 1.99, O at 2.02, O at 2.05, O at 2.07, O at 2.08, O at 2.24 Å", "unpaired_electrons_tried_in_either_method": [0], "starts": {"HSE06": 2, "r²SCAN": 11}, "largest_force_ev_per_angstrom": 0.013, "relaxed_positions_of_atoms_that_moved_over_0.15_angstrom": {"Al3": [6.34, 8.88, 8.39], "Al5": [3.06, 8.21, 7.89], "Al7": [7.2, 7.01, 10.09], "Al14": [10.35, 1.48, 5.26], "Al16": [2.33, 9.58, 0.28], "Al17": [3.76, 9.13, 5.32], "Al18": [0.57, 8.02, 9.1], "Al19": [1.8, 11.13, 6.7], "O20": [8.48, 6.99, 11.48], "O25": [4.67, 5.85, 2.52], "O29": [6.42, 7.14, 8.21], "O32": [1.99, 3.53, 8.84], "O33": [10.02, 4.08, 7.85], "O34": [9.25, 3.78, 2.36], "O35": [2.52, 9.54, 6.7], "O44": [0.98, 0.72, 5.16], "O46": [3.84, 6.68, 8.7], "O49": [1.13, 7.92, 4.75], "O50": [10.99, 3.12, 5.33], "O53": [0.78, 1.66, 7.69], "O54": [1.33, 7.31, 7.45], "O57": [-0.06, 6.59, 9.88], "O59": [6.44, 8.25, 2.1], "O63": [2.31, 8.31, 9.56], "O68": [2.49, 5.43, 3.88], "O69": [3.85, 2.36, 10.16], "O72": [9.4, 1.33, 3.77], "O73": [3.87, 7.55, 6.35], "O74": [7.01, 8.84, 10.04], "O81": [10.21, 8.73, 2.61], "O84": [5.3, 9.9, 5.74], "O87": [2.92, 4.8, 6.51], "O88": [0.39, 5.59, 5.84], "Zr93": [5.05, 5.95, 7.29], "Zr98": [7.57, 5.8, 5.14], "Zr105": [1.08, 4.01, 7.03], "Zr109": [9.81, 5.49, 10.85], "Sc110": [2.26, 6.45, 5.61]}}, {"charge": "−1", "unpaired_electrons": 1, "carriers": "some trapped elsewhere in the film", "lowest_of_the_charges_tried_at_fermi_levels": "above 4.72 eV", "formation_energy_in_r2scan_ev": 3.21, "correction_included_in_hse06_ev": -0.06, "bonds_of_the_added_Sc": "O at 1.96, O at 2.04, O at 2.06, O at 2.07, O at 2.11, O at 2.19 Å", "atoms_with_most_spin": [{"atom": "Zr105", "spin": 0.48, "from_the_added_atom_angstrom": 3.2, "bonds": "O at 2.00, O at 2.07, O at 2.08, O at 2.14, O at 2.51 Å"}, {"atom": "Zr103", "spin": 0.22, "from_the_added_atom_angstrom": 6.2, "bonds": "O at 2.09, O at 2.10, O at 2.10, O at 2.16, O at 2.23, O at 2.32, O at 2.48 Å"}], "unpaired_electrons_tried_in_either_method": [1], "starts": {"HSE06": 2, "r²SCAN": 9}, "largest_force_ev_per_angstrom": 0.027, "relaxed_positions_of_atoms_that_moved_over_0.15_angstrom": {"Al3": [6.36, 8.86, 8.38], "Al5": [3.07, 8.2, 7.88], "Al7": [7.16, 7.03, 10.13], "Al14": [10.34, 1.45, 5.24], "Al16": [2.34, 9.55, 0.28], "Al17": [3.77, 9.12, 5.31], "Al19": [1.82, 11.12, 6.69], "O20": [8.5, 7.03, 11.47], "O25": [4.65, 5.83, 2.56], "O26": [8.85, 6.54, 6.7], "O29": [6.42, 7.12, 8.26], "O31": [5.91, 6.33, 0.35], "O33": [9.86, 4.23, 7.93], "O34": [9.25, 3.8, 2.36], "O35": [2.52, 9.52, 6.69], "O44": [1.0, 0.75, 5.14], "O46": [3.83, 6.65, 8.67], "O49": [1.15, 7.92, 4.77], "O50": [10.91, 3.11, 5.35], "O53": [0.8, 1.51, 7.72], "O54": [1.33, 7.28, 7.46], "O57": [-0.1, 6.59, 9.87], "O59": [6.47, 8.27, 2.1], "O63": [2.31, 8.29, 9.54], "O65": [5.5, 5.93, 5.05], "O68": [2.4, 5.47, 3.86], "O69": [3.83, 2.35, 10.15], "O72": [9.42, 1.34, 3.73], "O73": [3.87, 7.56, 6.33], "O74": [6.99, 8.87, 10.05], "O81": [10.26, 8.72, 2.61], "O84": [5.32, 9.89, 5.73], "O86": [7.44, 9.57, 7.22], "O87": [3.35, 4.9, 6.27], "O88": [0.35, 5.58, 5.86], "Zr93": [5.01, 5.9, 7.22], "Zr98": [7.58, 5.81, 5.13], "Zr105": [0.79, 3.96, 7.18], "Sc110": [2.23, 6.4, 5.67]}}]}